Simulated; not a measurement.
{"formula": "Ba2ZnS2F2", "space_group": "P-4m2", "property": "band gap under pressure", "method": {"name": "r²SCAN, from cells of slightly less and more volume with the shape and atoms relaxed, at 0 K", "program": "dft", "known_error": "In our tests of r²SCAN on nine mostly stiff crystals without moments, the gap's dE/d ln V was on average 1.0 eV from the measured one and its dE/dP 7 meV per GPa, though a soft crystal's error per GPa can be many times that."}, "notes": ["The remaining notes are on the crystal's structure and ground state.", "The gap in r²SCAN is typically 20 to 30% too narrow, by our tests."], "structure": {"cell": {"a": 4.097, "c": 9.028}, "sites": [["Ba", "2g", 0, 0.5, 0.3204], ["Zn", "1a", 0, 0, 0], ["S", "2g", 0, 0.5, 0.8559], ["F", "1c", 0.5, 0.5, 0.5], ["F", "1d", 0, 0, 0.5]], "relaxed_in": "r²SCAN", "starting_structure": "a calculated one from the Open Quantum Materials Database"}, "values": {"gap_slope_with_pressure_meV_per_GPa": 31.7, "gap_slope_with_log_volume_eV": -1.86, "least_direct_gap_slope_with_log_volume_eV": -1.86, "hydrostatic_bulk_modulus_GPa": 58.5}, "ground_state": {"method": "r²SCAN", "program": "dft", "energy_above_hull_meV_per_atom": 52, "band_gap_eV": 2.67, "magnetic_order": "none"}, "notes_on_the_results": {"notes": ["With 2% less and more volume (steps of 0.02 in ln V), and the shape and atoms relaxed, the pressure changes by +1.22 and −1.12 GPa, which is a bulk modulus of 58.5 GPa. Each 1% of volume changes a by 0.28% and c by 0.44%.", "The r²SCAN gap changes by +33 meV when squeezed and by −41 meV when stretched, so dE/d ln V is −1.86 eV and dE/dP is 31.7 meV per GPa.", "The gap stays direct, so the least direct gap has nearly the same slope."]}, "run_times": {"this_property": ["r²SCAN relaxation in a fixed cell, 7 runs (7 atoms, 256 k-points): from 16 s (1 step) to 25 s (3 steps) on 4 vCPUs (Intel Xeon), summing to 2.3 min.", "r²SCAN single point with band energies, 3 runs (7 atoms, 64 k-points, bands at 24 k-points): 10 s each on 4 vCPUs (Intel Xeon), summing to 30 s.", "Together these used 11 vCPU-minutes."]}}